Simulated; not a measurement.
{"formula": "In3AsSe6", "space_group": "P-1", "property": "point defect", "of": {"defect": "In on As's site"}, "method": {"name": "HSE06 supercell at one k-point, with the atoms held where r²SCAN+rVV10 left them after a search in PBEsol, and corrected for its size", "program": "VASP 6.6.1, with our DFT code for the band gap and the permittivities, and pydefect 0.10.1 for the correction", "known_error": "This sort of defect wasn't checked systematically, but donors' levels deeper than 0.1 eV were 0.3 eV from measured ones on average, and anion vacancies' 0.5 eV."}, "notes": ["Charges from 0 to −2 were calculated, in a supercell of 60 atoms whose images lie 12.1 Å apart. There, at one mean-value k-point, away from Γ, VASP relaxed nine defect structures with PBEsol, and then, with r²SCAN+rVV10, the best at each charge that the defect held. A relaxation stops, often at its first step in the second functional, once it is predicted to gain under 4 meV more in the first or 8 meV in the second, and that gain is counted. One that runs out of steps may have up to 50 meV left. The size correction (after Kumagai and Oba) uses a static permittivity of 13.2 to 18.9 by axis.", "Only the nearest neighbours are listed, so longer bonds may be left out."], "caution": "The crystal's structure or ground state is in some doubt; see the notes after the results.", "values": {"host_band_gap_eV": 1.41, "stable_charges": [0], "further_charges_may_be_stable": true, "transition_levels": []}, "structure": {"cell": {"a": 4.043, "b": 11.41, "c": 12.851, "alpha": 108.5, "beta": 92.4, "gamma": 102.27}, "sites": [["In", "2i", 0.0411, 0.1721, 0.1185], ["In", "2i", 0.2369, 0.6769, 0.2775], ["In", "2i", 0.347, 0.6409, 0.6429], ["As", "2i", 0.1261, 0.0899, 0.7663], ["Se", "2i", 0.0459, 0.192, 0.3383], ["Se", "2i", 0.2651, 0.5461, 0.4054], ["Se", "2i", 0.2572, 0.9506, 0.0939], ["Se", "2i", 0.2898, 0.3358, 0.8579], ["Se", "2i", 0.2704, 0.9144, 0.3806], ["Se", "2i", 0.3694, 0.6657, 0.8599]], "relaxed_in": "r²SCAN+rVV10", "starting_structure": "a calculated one from the Alexandria database"}, "ground_state": {"method": "r²SCAN+rVV10", "program": "our DFT code", "energy_above_hull_meV_per_atom": 35, "magnetic_order": "none"}, "notes_on_the_results": {"notes": ["VASP then ran HSE06 on three of the defect's structures and on the perfect cell, with the atoms held. Those are the states that were stable in r²SCAN or might become so, and the hybrid hasn't tested any other charge. The valence-band top is the perfect cell's highest level, moved by r²SCAN's step from its k-point to the true top, and the gap of 1.4 eV is HSE06's by our DFT code.", "The defect is neutral at every Fermi level, with no level found in the gap. No positive state was found to be stable in the gap. No negative state was found to be stable in the gap (though the crossing (0/−1) lies only 0.31 eV inside the conduction band).", "Counting from the valence-band top, the study from r²SCAN+rVV10's energies, in the same gap, has no level in the gap.", "At a charge of 0, it has 6 Se at 2.61 to 3.06 Å, where As had 5 Se at 2.41 to 3.21 Å.", "No run was made at a positive charge, since the search stops where PBEsol shows no level of the defect's own for more holes, so such a state isn't ruled out.", "The remaining notes are on the crystal's structure and ground state.", "The crystal's relaxation moved far from the starting structure.", "The crystal's strongest bonds, judged by their lengths, formed layers before its relaxation, and now form a three-dimensional network.", "At its size, the gap in r²SCAN+rVV10 is typically 20 to 40% too narrow, by our tests, and can be under half the real one."]}, "run_times": {"this_property": ["Our DFT code, r²SCAN single point, 2 runs (20 atoms): 23 s (20 k-points) and 40 s (90 k-points) on 4 vCPUs.", "Our DFT code, r²SCAN single point with band energies, 3 runs (20 atoms, 20 k-points): from 16 s (bands at 30 k-points) to 25 s (bands at 75 k-points) on 16 vCPUs, summing to 66 s.", "Our DFT code, r²SCAN single point with band energies, 2 runs (20 atoms): 33 s (48 k-points, bands at 4 k-points) and 1.9 min (20 k-points, bands at 61 k-points) on 4 vCPUs.", "Our DFT code, HSE06 single point with band energies (20 atoms, 24 k-points, bands at 6 k-points): 3.7 min on 32 vCPUs (AMD EPYC).", "Our DFT code, r²SCAN DFPT Γ-point phonons, permittivity and Born charges with their ground state (20 atoms, 32 k-points, further k-points of its own for the field's response): 5.3 min on 16 vCPUs (Intel Xeon).", "pydefect, finite-size charge corrections, 10 runs: 2 to 3 s each on 4 vCPUs, summing to 21 s.", "Its runs, timed or not, include those on the perfect crystal, and the semilocal search for the defect's structures."]}}